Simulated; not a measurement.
{"formula": "CsSrTiF6", "space_group": "Imma", "property": "magnetic ground state among collinear orders", "method": {"name": "r²SCAN+U (U = 1.4 eV on Ti)", "program": "dft", "known_error": "On oxides and halides with a U in our tests, it told rightly whether a magnet has a net moment or is an antiferromagnet in 158 of 184, missed measured ordered moments by 0.3 μB on average, and gave an order to 10 of 11 that really have none. Its competing phases and elements may have used any of our builds. Put on one zero, their energies agreed within 0.13 meV per atom in nine of ten, but about one magnetic run in fifty ended in another state."}, "notes": ["The moments are spins alone, and a site's is that within a sphere whose radius is about 0.4 of its atom's shortest bond.", "In our tests on five chlorides and bromides, the gap in r²SCAN with a U was up to 1.5 eV too narrow. We have tested no fluoride, whose gap may be several eV too narrow.", "A U can give moments to a compound with one d electron that really has none, as it does the metal SrVO₃, and VO₂, whose ions really pair."], "caution": "Some of these results are doubtful; see the notes after them.", "structure": {"cell": {"a": 7.641, "b": 8.117, "c": 10.451}, "sites": [["Cs", "4e", 0, 0.25, 0.5996], ["Sr", "4a", 0, 0, 0], ["Ti", "4c", 0.25, 0.25, 0.25], ["F", "4e", 0, 0.25, 0.1837], ["F", "4e", 0, 0.25, 0.8855], ["F", "16j", 0.2244, 0.0762, 0.3776]], "relaxed_in": "r²SCAN+U (U = 1.4 eV on Ti)", "starting_structure": "a calculated one from the Alexandria database"}, "values": {"magnetic_order": "ferromagnetic", "kind_of_order_is_decided_in_this_method": false, "net_moment_μB_per_formula_unit": 1.0, "magnetisation_T": 0.072, "site_moments_μB": {"Ti": 0.71}, "list_of_orders": [{"order": "spins opposed in none of the Ti–Ti pairs at 3.82 Å and all at 6.62 Å", "energy_meV_per_magnetic_atom": 0.0}, {"order": "spins opposed in none of the Ti–Ti pairs at 3.82 Å and half at 6.62 Å", "energy_meV_per_magnetic_atom": 0.0}, {"order": "parallel spins", "energy_meV_per_magnetic_atom": 0}, {"order": "spins opposed in half of the Ti–Ti pairs at 3.82 Å and half at 6.62 Å", "energy_meV_per_magnetic_atom": 1.0}, {"order": "spins opposed in all of the Ti–Ti pairs at 3.82 Å and all at 6.62 Å", "energy_meV_per_magnetic_atom": 2.0}]}, "ground_state": {"method": "r²SCAN+U", "program": "dft", "energy_above_hull_meV_per_atom": 41}, "notes_on_the_results": {"notes": ["By their coarse meshes of k-points, the list's energies can be several meV off.", "The crystal's relaxation moved far from the starting structure.", "The magnetic order is undecided, since the lowest states are too close to rank with confidence. One of them has opposed spins and no net moment, and the values are for another. The pairs that F bridges at over 140° are Ti–F–Ti at 3.82 Å (140°).", "This is the lowest state found from nine collinear starts. The list's distances and energies, per Ti, are from rougher runs with fewer k-points, on the structure relaxed from parallel spins. With the full k-points, and relaxed only where that promised a gain, the best other state lies within 0.1 meV per Ti of it. In the rougher runs, an opposed order at +2.0 meV per Ti has a gap in r²SCAN+U that is 0.16 eV wider than parallel spins'. The list leaves out further states, from +2.0 up.", "The electrons with a U may settle in several states, and this is the lowest that a search found in this cell."]}}